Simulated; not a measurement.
{"material": "amorphous SiO₂/largely crystalline HfO₂ with an oxide layer of 50% Sr and 50% Y", "family": "dipole layers between amorphous silica and largely crystalline hafnia", "design": {"dopant": "Sr", "codopant": "Y", "share": 50}, "added_cations_1e14_per_cm2": {"Sr": 3.63, "Y": 3.63}, "method": "Learned potentials made this structure. NEP89 quenched the two films, and PET-MAD relaxed them, and then, with every mass set to 25 u, melted the middle of the stack at 5000 K, held it at 3200 K for 4.5 ps, cooled it to 1400 K in 9 ps and then to 100 K, and relaxed it. r²SCAN at 500 eV (PAW, Γ point, dipole correction) then relaxed it for up to 12 steps, towards 0.12 eV/Å. Atoms tagged 0 stayed where the potentials put them, and those tagged 2 moved as one body. The undoped stacks' and crystalline oxides' values were calculated beforehand in the DFT code, with the same PAW files. A threshold shift is the vacuum step of a blank, which is the same stack with a layer of HfO₂, less this stack's.", "check_against_measurements": "This method missed its check: for six elements, differences between mean shifts were 0.32 V off, where 0.25 was allowed and predicting no change gives 0.44. That supports a large change's direction, and not its size. The other quantities are unchecked. Measured with Sr alone, in other stacks: the most negative of five caps of unknown dose (Kirsch et al., Applied Physics Letters, 2008), whose shifts were 0.25 to 0.6 V in size (Sivasubramani et al., VLSI Symposium 2007). Measured with Y alone, in other stacks: −0.14 V for 0.1 nm of its oxide, and −0.22 V for 0.7 nm (Zheng et al., IEEE Transactions on Electron Devices, 2022).", "limits": "There is no silicon channel, gate metal or fixed charge, and the layer was put at the interface by hand. The potentials have no explicit long-range electrostatics. PET-MAD's energies favour large dipoles more than r²SCAN's do, so it probably exaggerates differences between layers. The slab's free faces can set its gap. The melt's height is fixed by an assumed volume for each oxide, which the added thickness mostly repeats.", "note": "This is one small glass. Its step scatters from glass to glass by 0.6 to 1.2 V, depending on the layer, so only the mean of many is a prediction. A state's shares are as the DFT code divides it among the atoms, and another division would give other shares.", "zero_of_the_shifts": "The blank only adds HfO₂ to HfO₂, which should shift nothing, yet its vacuum step lies 0.26 ± 0.05 V from that of the stack with no layer, for an unknown cause. So the zero of these shifts is unsure by about that much, and those from the blank were mostly more negative than the measured ones.", "threshold_shift_of_all_cells_V": {"mean": -0.611, "standard_error": 0.078, "cells": 128, "mean_from_the_stack_with_no_layer": -0.346}, "r2SCAN": {"vacuum_step_hafnia_less_silica_eV": -0.814, "slab_gap_eV": 4.323, "highest_filled_state_shares": {"O": 0.95, "Si": 0.04, "Hf": 0.0, "Sr": 0.0, "Y": 0.01}, "lowest_empty_state_shares": {"O": 0.41, "Si": 0.0, "Hf": 0.57, "Sr": 0.0, "Y": 0.01}, "threshold_shift_V": -1.189, "largest_force_left_eV_per_angstrom": 0.32, "dopants": {"Sr": {"effective_coordination_number": 5.86, "oxygen_bond_angstrom": 2.521, "share_of_its_oxygens_on_Si": 0.68, "share_of_its_oxygens_on_Hf": 0.37}, "Y": {"effective_coordination_number": 5.22, "oxygen_bond_angstrom": 2.23, "share_of_its_oxygens_on_Si": 0.71, "share_of_its_oxygens_on_Hf": 0.41}}, "Si_O_Si_bridges": 41, "oxygens_on_one_Si": 14, "O_O_bonds": 0}, "structure_from_the_learned_potentials": {"cell_angstrom": [10.5, 10.5, 30.0], "elements": "O O Si O Si Si Si O O O O Si O O O O O O O Si O Si O Si O Si Si O O Si O Si O O O O O Si O O Si O Si Si O O Si O O O O Si Si O O O Si O Si O O O O O O O O Si O Si Si O Hf O O Hf O Hf O O Hf O Hf O O O O O Hf Hf O O Hf O O O O Hf O O Hf O O O O O O O Hf Hf O O O O Hf O Hf O Hf Hf O O Hf Hf Hf O O Hf O O Hf O Hf O O O O Hf O Hf O O O O Sr O Y O O O O Sr O Y O O Y Sr O O Y Sr", "tags": "011100011011011010010101011011011011110001000101111110110001100010011101221111111222212112211211212112111122122121222221122211212222211122112121111111111111111111", "positions_angstrom": [[1.367, 3.552, 9.336], [0.511, 5.3, 11.284], [6.706, 5.138, 9.956], [10.368, 1.334, 13.79], [2.68, 0.043, 7.54], [1.785, 3.06, 7.839], [7.221, 2.867, 6.224], [3.08, 7.24, 15.001], [9.015, 9.79, 11.378], [1.906, 1.447, 7.772], [5.867, 0.472, 13.853], [4.956, 0.462, 15.224], [5.672, 4.278, 8.928], [0.283, 8.324, 15.861], [6.66, 8.63, 11.568], [3.459, 10.0, 8.886], [2.372, 1.958, 13.166], [0.466, 3.497, 6.914], [2.461, 7.602, 8.866], [0.909, 1.56, 12.594], [6.526, 1.433, 5.823], [0.009, 9.546, 16.881], [8.234, 2.994, 7.576], [7.456, 9.878, 10.894], [9.153, 5.465, 6.846], [5.43, 7.615, 11.639], [6.125, 1.515, 12.648], [6.089, 9.77, 7.057], [6.624, 0.686, 11.343], [4.41, 8.094, 14.708], [8.081, 5.749, 9.165], [0.159, 9.478, 11.209], [0.416, 2.763, 11.636], [5.876, 3.805, 6.437], [8.823, 2.247, 15.774], [0.617, 8.361, 12.249], [5.804, 6.264, 10.807], [1.265, 3.893, 10.891], [10.291, 7.312, 8.16], [7.688, 7.738, 7.635], [4.943, 3.433, 7.748], [7.386, 2.42, 13.054], [8.811, 6.591, 7.967], [9.366, 3.856, 6.694], [3.839, 0.305, 6.393], [3.979, 8.175, 11.004], [5.399, 0.698, 6.789], [2.788, 3.976, 11.481], [6.764, 4.786, 13.915], [4.826, 2.467, 12.384], [0.247, 0.505, 16.223], [9.903, 5.629, 12.511], [7.566, 4.004, 12.774], [5.242, 8.067, 8.847], [7.235, 4.215, 11.174], [0.283, 6.052, 13.836], [3.756, 8.474, 9.418], [8.5, 3.417, 5.305], [6.584, 8.789, 8.224], [3.99, 9.664, 14.877], [8.83, 6.762, 12.264], [1.533, 9.385, 7.244], [3.312, 3.668, 7.537], [7.314, 9.8, 9.273], [5.886, 0.116, 16.527], [0.505, 9.265, 9.637], [5.182, 1.82, 7.98], [9.551, 0.975, 15.154], [9.171, 4.248, 13.003], [3.423, 3.184, 12.829], [1.046, 8.33, 8.423], [0.987, 0.307, 11.608], [8.503, 9.596, 23.161], [5.005, 0.532, 24.688], [4.952, 6.778, 20.638], [1.751, 0.116, 19.418], [1.411, 9.271, 20.913], [4.998, 5.267, 19.087], [1.143, 9.234, 18.008], [5.097, 9.332, 21.037], [10.288, 2.617, 20.582], [10.25, 5.464, 22.879], [1.498, 4.345, 23.165], [3.253, 0.208, 22.876], [3.251, 5.456, 22.87], [9.092, 9.529, 17.727], [10.253, 0.214, 22.868], [6.684, 3.965, 19.088], [1.406, 5.231, 19.22], [6.752, 6.932, 24.261], [1.5, 0.53, 24.689], [6.734, 6.53, 18.862], [5.064, 0.081, 19.403], [1.498, 2.973, 24.639], [5.53, 7.77, 15.812], [10.237, 3.918, 19.034], [4.997, 2.974, 24.643], [8.448, 5.254, 19.11], [3.25, 2.93, 22.683], [8.674, 9.28, 20.877], [6.774, 2.709, 20.62], [8.5, 5.784, 24.695], [6.725, 9.27, 18.997], [3.189, 4.04, 19.006], [1.485, 4.051, 20.997], [4.97, 4.085, 20.975], [10.251, 8.187, 22.682], [6.751, 8.185, 22.678], [6.708, 7.837, 20.486], [10.252, 6.934, 24.267], [5.002, 5.783, 24.684], [1.493, 6.713, 20.774], [10.253, 2.938, 22.681], [8.493, 4.07, 20.973], [3.252, 6.929, 24.258], [3.252, 8.182, 22.674], [10.253, 1.681, 24.263], [6.753, 0.213, 22.871], [6.753, 1.679, 24.266], [3.301, 2.736, 20.558], [8.499, 1.553, 20.863], [8.503, 0.531, 24.689], [1.502, 9.596, 23.16], [3.252, 1.679, 24.267], [10.217, 7.716, 20.633], [5.041, 1.527, 20.821], [8.501, 8.226, 24.634], [3.235, 7.844, 20.518], [5.001, 8.224, 24.632], [8.504, 2.972, 24.637], [5.001, 4.341, 23.164], [6.753, 5.46, 22.873], [8.502, 4.348, 23.166], [1.397, 5.312, 17.109], [6.812, 1.302, 18.97], [8.44, 6.747, 20.773], [1.504, 8.224, 24.633], [5.003, 9.595, 23.16], [1.607, 1.568, 20.855], [8.447, 0.122, 19.403], [1.504, 5.783, 24.69], [10.328, 0.932, 19.198], [6.747, 2.934, 22.686], [10.2, 6.553, 18.959], [2.436, 6.456, 12.748], [8.163, 7.313, 15.409], [6.637, 5.831, 15.761], [3.39, 4.322, 13.934], [3.363, 1.305, 18.949], [8.686, 10.094, 14.948], [3.108, 6.618, 18.801], [9.954, 4.504, 15.654], [3.446, 9.3, 19.13], [9.535, 8.101, 13.906], [5.102, 4.864, 17.107], [8.177, 4.903, 17.132], [7.325, 8.992, 16.474], [3.174, 3.73, 16.276], [4.391, 1.903, 15.553], [4.926, 7.523, 13.206], [2.04, 7.357, 16.873], [6.691, 2.644, 16.836]]}, "structure_after_r2SCAN": {"cell_angstrom": [10.5, 10.5, 30.0], "elements": "O O Si O Si Si Si O O O O Si O O O O O O O Si O Si O Si O Si Si O O Si O Si O O O O O Si O O Si O Si Si O O Si O O O O Si Si O O O Si O Si O O O O O O O O Si O Si Si O Hf O O Hf O Hf O O Hf O Hf O O O O O Hf Hf O O Hf O O O O Hf O O Hf O O O O O O O Hf Hf O O O O Hf O Hf O Hf Hf O O Hf Hf Hf O O Hf O O Hf O Hf O O O O Hf O Hf O O O O Sr O Y O O O O Sr O Y O O Y Sr O O Y Sr", "tags": "011100011011011010010101011011011011110001000101111110110001100010011101221111111222212112211211212112111122122121222221122211212222211122112121111111111111111111", "positions_angstrom": [[1.367, 3.552, 9.336], [0.608, 4.992, 11.335], [6.733, 5.075, 9.95], [10.562, 1.658, 14.012], [2.68, 0.043, 7.54], [1.785, 3.06, 7.839], [7.221, 2.867, 6.224], [3.031, 7.099, 14.774], [9.061, 9.457, 11.356], [1.906, 1.447, 7.772], [6.05, 0.225, 14.036], [4.714, 0.304, 15.087], [5.672, 4.278, 8.928], [0.284, 7.991, 15.644], [6.655, 8.534, 11.508], [3.459, 10.0, 8.886], [2.458, 1.763, 13.144], [0.466, 3.497, 6.914], [2.461, 7.602, 8.866], [0.964, 1.404, 12.687], [6.526, 1.433, 5.823], [-0.087, 9.145, 16.682], [8.234, 2.994, 7.576], [7.537, 9.737, 10.889], [9.153, 5.465, 6.846], [5.431, 7.522, 11.572], [6.234, 1.305, 12.778], [6.089, 9.77, 7.057], [6.913, 0.579, 11.512], [4.327, 7.998, 14.523], [8.081, 5.749, 9.165], [0.199, 9.236, 11.218], [0.508, 2.404, 11.512], [5.876, 3.805, 6.437], [8.839, 1.722, 15.96], [0.713, 7.953, 11.992], [5.8, 6.178, 10.76], [1.347, 3.615, 10.898], [10.291, 7.312, 8.16], [7.688, 7.738, 7.635], [4.943, 3.433, 7.748], [7.259, 2.411, 13.31], [8.811, 6.591, 7.967], [9.366, 3.856, 6.694], [3.839, 0.305, 6.393], [3.987, 8.139, 10.985], [5.399, 0.698, 6.789], [2.899, 3.607, 11.363], [6.806, 4.86, 13.823], [4.874, 2.056, 12.325], [0.457, 0.068, 16.066], [9.938, 5.341, 12.464], [7.534, 3.939, 12.757], [5.242, 8.067, 8.847], [7.192, 4.07, 11.145], [0.283, 5.782, 13.786], [3.756, 8.474, 9.418], [8.5, 3.417, 5.305], [6.584, 8.789, 8.224], [3.821, 9.568, 14.49], [8.872, 6.453, 12.122], [1.533, 9.385, 7.244], [3.312, 3.668, 7.537], [7.314, 9.8, 9.273], [5.342, -0.072, 16.54], [0.505, 9.265, 9.637], [5.182, 1.82, 7.98], [9.755, 0.748, 15.104], [9.167, 3.969, 12.9], [3.549, 2.918, 12.748], [1.046, 8.33, 8.423], [0.859, -0.043, 12.05], [8.536, 9.34, 22.649], [5.038, 0.275, 24.176], [5.029, 6.554, 20.207], [1.687, -0.1, 18.961], [1.522, 9.079, 20.497], [5.019, 5.062, 18.718], [0.715, 8.694, 18.055], [5.015, 9.088, 20.465], [10.268, 2.364, 20.09], [10.283, 5.207, 22.368], [1.531, 4.088, 22.653], [3.286, -0.048, 22.364], [3.284, 5.199, 22.358], [8.894, 9.344, 17.197], [10.286, -0.043, 22.356], [6.727, 3.773, 18.628], [1.444, 4.982, 18.854], [6.786, 6.675, 23.75], [1.534, 0.274, 24.177], [6.767, 6.32, 18.37], [5.011, -0.158, 18.722], [1.531, 2.716, 24.127], [5.427, 7.835, 15.664], [10.282, 3.652, 18.532], [5.031, 2.717, 24.131], [8.503, 5.054, 18.715], [3.283, 2.673, 22.171], [8.671, 9.076, 20.372], [6.75, 2.458, 20.106], [8.533, 5.527, 24.183], [6.713, 9.086, 18.519], [3.232, 3.793, 18.569], [1.499, 3.786, 20.525], [4.997, 3.819, 20.499], [10.284, 7.93, 22.17], [6.785, 7.928, 22.166], [6.758, 7.65, 19.972], [10.285, 6.677, 23.755], [5.035, 5.526, 24.172], [1.528, 6.53, 20.302], [10.286, 2.681, 22.169], [8.545, 3.836, 20.478], [3.286, 6.672, 23.746], [3.285, 7.925, 22.162], [10.286, 1.424, 23.751], [6.787, -0.044, 22.359], [6.786, 1.422, 23.754], [3.314, 2.446, 20.065], [8.473, 1.329, 20.387], [8.536, 0.274, 24.177], [1.535, 9.339, 22.648], [3.285, 1.422, 23.755], [10.316, 7.592, 20.042], [5.032, 1.27, 20.216], [8.534, 7.969, 24.123], [3.313, 7.673, 20.041], [5.034, 7.967, 24.12], [8.537, 2.716, 24.125], [5.034, 4.084, 22.652], [6.786, 5.203, 22.361], [8.535, 4.091, 22.655], [1.457, 5.082, 16.747], [6.809, 1.129, 18.428], [8.512, 6.577, 20.234], [1.537, 7.967, 24.121], [5.036, 9.338, 22.648], [1.598, 1.31, 20.387], [8.383, -0.064, 18.916], [1.537, 5.526, 24.178], [10.296, 0.708, 18.726], [6.78, 2.677, 22.174], [10.262, 6.251, 18.505], [2.487, 6.213, 12.596], [7.989, 7.505, 15.034], [6.689, 5.925, 15.687], [3.556, 4.171, 13.713], [3.26, 1.077, 18.418], [8.977, 9.996, 14.438], [3.196, 6.332, 18.432], [10.089, 4.015, 15.513], [3.344, 9.035, 18.49], [9.608, 7.854, 13.695], [5.117, 4.726, 16.723], [8.255, 4.751, 16.699], [7.208, 9.282, 15.772], [3.186, 3.597, 16.019], [4.33, 1.818, 15.127], [4.944, 7.368, 13.112], [2.052, 7.113, 16.658], [6.668, 2.642, 16.367]]}, "run_times": ["melt and quench of 2 cells with the learned potential PET-MAD, 64 runs (162 atoms): 1,998 to 7,492 s each on 4 vCPUs (AMD EPYC, Intel Xeon).", "r²SCAN relaxation, 128 runs (162 atoms): 122 to 1,138 s each on 16 vCPUs (AMD EPYC, Intel Xeon).", "HSE06 single point, 4 runs (162 atoms): 464 to 1,174 s each on 16 vCPUs (AMD EPYC, Intel Xeon)."]}